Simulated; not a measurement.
{"material": "monolayer WS₂ on TiC(100)", "family": "contacts to monolayer semiconductors", "design": {"channel": "WS2", "contact": "TiC", "face": null}, "system": "monolayer WS₂ on TiC(100)", "channel": "WS₂", "contact": "TiC", "contact_structure": "rock salt", "contact_face": "(100)", "method": "One unstrained sheet on a slab of the contact, relaxed in r²SCAN+rVV10 by our DFT code, with 0.1 eV of Gaussian smearing, from a structure that the learned potential PET-MAD had chosen and relaxed. The free sheet's HSE06 band edges, with spin–orbit shifts from r²SCAN in VASP, are placed by the electrostatic potential at the sheet's innermost atoms. The values are the cells' weighted mean.", "check_against_measurements": {"summary": "Against published spectra of 18 monolayers on clean conductors (such as those of Bruix et al.), hole barriers were 0.20 eV off (root mean square, and 0.64 at worst), and the change from one channel to another 0.13 eV off, while three monolayer transistors' electron barriers (Xing et al. and Liu et al.) were 0.16 to 0.63 eV under the calculated ones. The change from one contact to another is much less sure: in those spectra it was 0.23 eV off, no better than predicting no change (0.20), and in devices, mostly of thicker flakes that were calculated as one sheet, it was 0.34 eV off against 0.42, a gain that rests on one laboratory's series, with only 5 of 14 large calculated changes measured at half their size or more. One more measured contact gave no result, as its relaxation didn't settle. A later comparison, with one spectrum each of MoSSe, WSSe, PtTe₂, phosphorene, arsenene and PbI₂ (such as that of Sakano et al.), was worse: their hole barriers were 0.38 eV off (0.73 for phosphorene), and a change of channel 0.41 eV, against 0.73 for predicting none. Beyond those, only the dichalcogenides of Mo and W, PtSe₂, InSe and GaSe were compared. The other properties, the metallic compounds and most of the other contacts weren't.", "properties": {"electron barrier": {"bar": "missed, with an error of 0.23 eV in a change of contact in spectra, against 0.20 for predicting no change, though it met the bar in devices and, over all the spectra, for a change of channel", "least_change_taken_as_resolved": "0.45 eV"}, "hole barrier": {"bar": "missed, with an error of 0.23 eV in a change of contact in spectra, against 0.20 for predicting no change, though it met the bar in devices and, over all the spectra, for a change of channel", "least_change_taken_as_resolved": "0.45 eV"}}, "failed": {"a barrier's change between two contacts, against spectra": "an error in a change of 0.23 eV, against a bar of 0.40 and 0.20 for predicting no change, though it beat that against devices"}}, "limits": "This is an ideal, clean and static contact to an undoped sheet, unlike a metal that is evaporated straight onto one. The free sheet's edges are moved rigidly, which leaves out the contact's screening of the gap and the mixing of their states. Barriers read from transistors can be far lower. Only pure Fe, Co and Ni have spin, and no charge density wave is looked for. The sheet can shift one thin slab's work function by up to about 0.3 eV.", "definitions": "The electron barrier is the sheet's conduction edge less the Fermi level, and the hole barrier the Fermi level less its valence edge. The spacing is between the two facing planes of atoms. The work of separation parts the two without letting either relax.", "free_sheet": {"structure": "2H", "lattice_A": [3.17, 3.17], "ionisation_energy_eV": 5.89, "electron_affinity_eV": 3.823}, "values": {"electron_barrier_eV": 0.777, "hole_barrier_eV": 1.289, "work_function_of_slab_underside_eV": 4.661, "vacuum_level_change_on_adding_sheet_eV": -0.044, "rigid_work_of_separation_J_per_m2": 0.422, "spacing_between_outer_planes_A": 3.196}, "cells": [{"contact_thickness": "5 planes", "contact_strains": [0.0374, -0.0199], "area_A2": 104.4, "weight": 0.5, "values": {"electron_barrier_eV": 0.807, "hole_barrier_eV": 1.26, "work_function_of_slab_underside_eV": 4.692, "vacuum_level_change_on_adding_sheet_eV": -0.045, "rigid_work_of_separation_J_per_m2": 0.422, "spacing_between_outer_planes_A": 3.194}, "largest_force_eV_per_A": 0.007, "structure_from_learned_potential": {"cell_A": [[-9.509, 0.0, 0.0], [3.17, -10.98, 0.0], [0.0, 0.0, 28.879]], "symbols": ["W", "S", "S", "W", "S", "S", "W", "S", "S", "W", "S", "S", "W", "S", "S", "W", "S", "S", "W", "S", "S", "W", "S", "S", "W", "S", "S", "W", "S", "S", "W", "S", "S", "W", "S", "S", "Ti", "Ti", "Ti", "Ti", "Ti", "Ti", "Ti", "Ti", "Ti", "Ti", "Ti", "C", "C", "C", "C", "C", "C", "C", "C", "C", "C", "C", "Ti", "Ti", "Ti", "Ti", "Ti", "Ti", "Ti", "Ti", "Ti", "Ti", "Ti", "C", "C", "C", "C", "C", "C", "C", "C", "C", "C", "C", "Ti", "Ti", "Ti", "Ti", "Ti", "Ti", "Ti", "Ti", "Ti", "Ti", "Ti", "C", "C", "C", "C", "C", "C", "C", "C", "C", "C", "C", "Ti", "Ti", "Ti", "Ti", "Ti", "Ti", "Ti", "Ti", "Ti", "Ti", "Ti", "C", "C", "C", "C", "C", "C", "C", "C", "C", "C", "C", "Ti", "Ti", "Ti", "Ti", "Ti", "Ti", "Ti", "Ti", "Ti", "Ti", "Ti", "C", "C", "C", "C", "C", "C", "C", "C", "C", "C", "C"], "positions_A": [[-12.375, -7.95, 20.298], [-12.35, -6.109, 21.849], [-12.341, -6.127, 18.721], [-13.933, -5.208, 20.288], [-13.952, -3.369, 21.828], [-13.947, -3.388, 18.711], [-15.549, -2.474, 20.249], [-15.565, -0.654, 21.828], [-15.574, -0.644, 18.689], [-9.216, -7.96, 20.316], [-9.201, -6.111, 21.856], [-9.175, -6.163, 18.73], [-10.767, -5.204, 20.264], [-10.772, -3.367, 21.813], [-10.774, -3.371, 18.673], [-12.366, -2.464, 20.258], [-12.388, -0.648, 21.841], [-12.395, -0.615, 18.725], [-13.984, 0.269, 20.28], [-13.976, 2.094, 21.865], [-13.973, 2.099, 18.742], [-6.033, -7.953, 20.325], [-6.02, -6.108, 21.867], [-6.006, -6.142, 18.756], [-7.608, -5.218, 20.284], [-7.623, -3.371, 21.818], [-7.61, -3.418, 18.68], [-9.198, -2.459, 20.233], [-9.206, -0.649, 21.828], [-9.228, -0.597, 18.69], [-10.801, 0.28, 20.292], [-10.797, 2.101, 21.879], [-10.801, 2.125, 18.774], [-7.635, 0.282, 20.266], [-7.616, 2.098, 21.864], [-7.631, 2.136, 18.74], [1.149, -6.981, 15.589], [0.296, -9.987, 15.581], [0.009, -0.015, 15.601], [-0.867, -3.005, 15.605], [-1.737, -5.992, 15.588], [-2.585, -8.987, 15.585], [-3.742, -2.0, 15.583], [-4.615, -4.992, 15.582], [-5.47, -7.993, 15.586], [-6.617, -0.994, 15.601], [-7.494, -3.981, 15.603], [-3.614, -6.993, 15.635], [-4.459, -9.994, 15.638], [-1.574, -10.97, 15.638], [-5.626, -2.982, 15.638], [-6.499, -5.978, 15.635], [2.169, -8.987, 15.636], [-8.498, -1.994, 15.644], [0.135, -4.973, 15.642], [-0.718, -7.968, 15.638], [-1.863, -1.006, 15.64], [-2.747, -3.997, 15.639], [-6.483, -5.989, 13.492], [2.161, -8.983, 13.492], [-4.466, -9.982, 13.492], [-8.5, -1.996, 13.492], [0.144, -4.991, 13.492], [-0.72, -7.985, 13.492], [-1.873, -0.998, 13.492], [-2.737, -3.993, 13.492], [-3.602, -6.987, 13.492], [-4.754, 0.0, 13.492], [-5.619, -2.994, 13.492], [-1.729, -5.989, 13.508], [-2.593, -8.983, 13.508], [0.288, -9.982, 13.508], [-3.746, -1.996, 13.508], [-4.61, -4.991, 13.508], [-5.475, -7.985, 13.508], [-6.627, -0.998, 13.508], [-7.492, -3.993, 13.508], [1.153, -6.987, 13.508], [0.0, 0.0, 13.508], [-0.864, -2.994, 13.508], [-4.61, -4.991, 11.334], [-5.475, -7.985, 11.334], [-2.593, -8.983, 11.334], [-6.627, -0.998, 11.334], [-7.492, -3.993, 11.334], [1.153, -6.987, 11.334], [0.0, 0.0, 11.334], [-0.864, -2.994, 11.334], [-1.729, -5.989, 11.334], [0.288, -9.982, 11.334], [-3.746, -1.996, 11.334], [0.144, -4.991, 11.332], [-0.72, -7.985, 11.332], [2.161, -8.983, 11.332], [-1.873, -0.998, 11.332], [-2.737, -3.993, 11.332], [-3.602, -6.987, 11.332], [-1.585, -10.98, 11.332], [-5.619, -2.994, 11.332], [-6.483, -5.989, 11.332], [-4.466, -9.982, 11.332], [-8.5, -1.996, 11.332], [-2.737, -3.993, 9.184], [-3.602, -6.987, 9.184], [-0.72, -7.985, 9.184], [-1.585, -10.98, 9.184], [-5.619, -2.994, 9.184], [-6.483, -5.989, 9.184], [-4.466, -9.982, 9.184], [-8.5, -1.996, 9.184], [0.144, -4.991, 9.184], [2.161, -8.983, 9.184], [-1.873, -0.998, 9.184], [-7.492, -3.993, 9.172], [1.153, -6.987, 9.172], [-5.475, -7.985, 9.172], [0.0, 0.0, 9.172], [-0.864, -2.994, 9.172], [-1.729, -5.989, 9.172], [0.288, -9.982, 9.172], [-3.746, -1.996, 9.172], [-4.61, -4.991, 9.172], [-2.593, -8.983, 9.172], [-6.627, -0.998, 9.172], [-0.864, -2.994, 7.096], [-1.729, -5.989, 7.096], [1.153, -6.987, 7.096], [0.288, -9.982, 7.096], [-3.746, -1.996, 7.096], [-4.61, -4.991, 7.096], [-2.593, -8.983, 7.096], [-6.627, -0.998, 7.096], [-7.492, -3.993, 7.096], [-5.475, -7.985, 7.096], [0.0, 0.0, 7.096], [-5.619, -2.994, 7.0], [-6.483, -5.989, 7.0], [-3.602, -6.987, 7.0], [-4.466, -9.982, 7.0], [-8.5, -1.996, 7.0], [0.144, -4.991, 7.0], [2.161, -8.983, 7.0], [-1.873, -0.998, 7.0], [-2.737, -3.993, 7.0], [-0.72, -7.985, 7.0], [-4.754, 0.0, 7.0]]}, "structure_after_dft": {"cell_A": [[-9.509, 0.0, 0.0], [3.17, -10.98, 0.0], [0.0, 0.0, 28.879]], "symbols": ["W", "S", "S", "W", "S", "S", "W", "S", "S", "W", "S", "S", "W", "S", "S", "W", "S", "S", "W", "S", "S", "W", "S", "S", "W", "S", "S", "W", "S", "S", "W", "S", "S", "W", "S", "S", "Ti", "Ti", "Ti", "Ti", "Ti", "Ti", "Ti", "Ti", "Ti", "Ti", "Ti", "C", "C", "C", "C", "C", "C", "C", "C", "C", "C", "C", "Ti", "Ti", "Ti", "Ti", "Ti", "Ti", "Ti", "Ti", "Ti", "Ti", "Ti", "C", "C", "C", "C", "C", "C", "C", "C", "C", "C", "C", "Ti", "Ti", "Ti", "Ti", "Ti", "Ti", "Ti", "Ti", "Ti", "Ti", "Ti", "C", "C", "C", "C", "C", "C", "C", "C", "C", "C", "C", "Ti", "Ti", "Ti", "Ti", "Ti", "Ti", "Ti", "Ti", "Ti", "Ti", "Ti", "C", "C", "C", "C", "C", "C", "C", "C", "C", "C", "C", "Ti", "Ti", "Ti", "Ti", "Ti", "Ti", "Ti", "Ti", "Ti", "Ti", "Ti", "C", "C", "C", "C", "C", "C", "C", "C", "C", "C", "C"], "positions_A": [[-12.374, -7.95, 20.38], [-12.352, -6.111, 21.931], [-12.352, -6.126, 18.805], [-13.942, -5.209, 20.372], [-13.95, -3.369, 21.914], [-13.947, -3.389, 18.79], [-15.542, -2.474, 20.34], [-15.559, -0.65, 21.911], [-15.562, -0.639, 18.776], [-9.212, -7.962, 20.394], [-9.202, -6.117, 21.936], [-9.183, -6.155, 18.808], [-10.77, -5.205, 20.352], [-10.771, -3.367, 21.898], [-10.772, -3.372, 18.764], [-12.366, -2.462, 20.344], [-12.384, -0.646, 21.924], [-12.387, -0.618, 18.799], [-13.974, 0.272, 20.364], [-13.972, 2.095, 21.944], [-13.971, 2.105, 18.817], [-6.037, -7.953, 20.401], [-6.023, -6.113, 21.949], [-6.019, -6.139, 18.831], [-7.609, -5.218, 20.37], [-7.619, -3.372, 21.903], [-7.606, -3.41, 18.768], [-9.194, -2.458, 20.325], [-9.204, -0.644, 21.91], [-9.218, -0.602, 18.775], [-10.798, 0.283, 20.372], [-10.796, 2.1, 21.958], [-10.799, 2.121, 18.84], [-7.628, 0.285, 20.353], [-7.616, 2.101, 21.943], [-7.63, 2.134, 18.817], [1.148, -6.979, 15.561], [0.293, -9.984, 15.554], [0.007, -0.012, 15.574], [-0.871, -3.002, 15.576], [-1.737, -5.991, 15.56], [-2.587, -8.984, 15.557], [-3.746, -1.996, 15.555], [-4.616, -4.987, 15.552], [-5.471, -7.99, 15.557], [-6.62, -0.992, 15.573], [-7.497, -3.979, 15.576], [-3.607, -6.993, 15.643], [-4.458, -9.99, 15.648], [-1.574, -10.975, 15.645], [-5.621, -2.988, 15.647], [-6.49, -5.985, 15.645], [2.167, -8.987, 15.645], [-8.499, -1.998, 15.654], [0.135, -4.984, 15.65], [-0.717, -7.978, 15.643], [-1.868, -1.004, 15.647], [-2.747, -3.996, 15.646], [-6.483, -5.989, 13.465], [2.161, -8.983, 13.465], [-4.466, -9.982, 13.465], [-8.5, -1.996, 13.465], [0.144, -4.991, 13.465], [-0.72, -7.985, 13.465], [-1.873, -0.998, 13.465], [-2.737, -3.993, 13.465], [-3.602, -6.987, 13.465], [-4.754, 0.0, 13.465], [-5.619, -2.994, 13.465], [-1.729, -5.989, 13.492], [-2.593, -8.983, 13.492], [0.288, -9.982, 13.492], [-3.746, -1.996, 13.492], [-4.61, -4.991, 13.492], [-5.475, -7.985, 13.492], [-6.627, -0.998, 13.492], [-7.492, -3.993, 13.492], [1.153, -6.987, 13.492], [0.0, 0.0, 13.492], [-0.864, -2.994, 13.492], [-4.61, -4.991, 11.327], [-5.475, -7.985, 11.327], [-2.593, -8.983, 11.327], [-6.627, -0.998, 11.327], [-7.492, -3.993, 11.327], [1.153, -6.987, 11.327], [0.0, 0.0, 11.327], [-0.864, -2.994, 11.327], [-1.729, -5.989, 11.327], [0.288, -9.982, 11.327], [-3.746, -1.996, 11.327], [0.144, -4.991, 11.325], [-0.72, -7.985, 11.325], [2.161, -8.983, 11.325], [-1.873, -0.998, 11.325], [-2.737, -3.993, 11.325], [-3.602, -6.987, 11.325], [-1.585, -10.98, 11.325], [-5.619, -2.994, 11.325], [-6.483, -5.989, 11.325], [-4.466, -9.982, 11.325], [-8.5, -1.996, 11.325], [-2.737, -3.993, 9.189], [-3.602, -6.987, 9.189], [-0.72, -7.985, 9.189], [-1.585, -10.98, 9.189], [-5.619, -2.994, 9.189], [-6.483, -5.989, 9.189], [-4.466, -9.982, 9.189], [-8.5, -1.996, 9.189], [0.144, -4.991, 9.189], [2.161, -8.983, 9.189], [-1.873, -0.998, 9.189], [-7.492, -3.993, 9.162], [1.153, -6.987, 9.162], [-5.475, -7.985, 9.162], [0.0, 0.0, 9.162], [-0.864, -2.994, 9.162], [-1.729, -5.989, 9.162], [0.288, -9.982, 9.162], [-3.746, -1.996, 9.162], [-4.61, -4.991, 9.162], [-2.593, -8.983, 9.162], [-6.627, -0.998, 9.162], [-0.864, -2.994, 7.094], [-1.729, -5.989, 7.094], [1.153, -6.987, 7.094], [0.288, -9.982, 7.094], [-3.746, -1.996, 7.094], [-4.61, -4.991, 7.094], [-2.593, -8.983, 7.094], [-6.627, -0.998, 7.094], [-7.492, -3.993, 7.094], [-5.475, -7.985, 7.094], [0.0, 0.0, 7.094], [-5.619, -2.994, 6.995], [-6.483, -5.989, 6.995], [-3.602, -6.987, 6.995], [-4.466, -9.982, 6.995], [-8.5, -1.996, 6.995], [0.144, -4.991, 6.995], [2.161, -8.983, 6.995], [-1.873, -0.998, 6.995], [-2.737, -3.993, 6.995], [-0.72, -7.985, 6.995], [-4.754, 0.0, 6.995]]}}, {"contact_thickness": "6 planes", "contact_strains": [0.0374, -0.0199], "area_A2": 104.4, "weight": 0.5, "values": {"electron_barrier_eV": 0.748, "hole_barrier_eV": 1.319, "work_function_of_slab_underside_eV": 4.631, "vacuum_level_change_on_adding_sheet_eV": -0.043, "rigid_work_of_separation_J_per_m2": 0.421, "spacing_between_outer_planes_A": 3.197}, "largest_force_eV_per_A": 0.005, "structure_from_learned_potential": {"cell_A": [[-9.509, 0.0, 0.0], [3.17, -10.98, 0.0], [0.0, 0.0, 31.044]], "symbols": ["W", "S", "S", "W", "S", "S", "W", "S", "S", "W", "S", "S", "W", "S", "S", "W", "S", "S", "W", "S", "S", "W", "S", "S", "W", "S", "S", "W", "S", "S", "W", "S", "S", "W", "S", "S", "Ti", "Ti", "Ti", "Ti", "Ti", "Ti", "Ti", "Ti", "Ti", "Ti", "Ti", "C", "C", "C", "C", "C", "C", "C", "C", "C", "C", "C", "Ti", "Ti", "Ti", "Ti", "Ti", "Ti", "Ti", "Ti", "Ti", "Ti", "Ti", "C", "C", "C", "C", "C", "C", "C", "C", "C", "C", "C", "Ti", "Ti", "Ti", "Ti", "Ti", "Ti", "Ti", "Ti", "Ti", "Ti", "Ti", "C", "C", "C", "C", "C", "C", "C", "C", "C", "C", "C", "Ti", "Ti", "Ti", "Ti", "Ti", "Ti", "Ti", "Ti", "Ti", "Ti", "Ti", "C", "C", "C", "C", "C", "C", "C", "C", "C", "C", "C", "Ti", "Ti", "Ti", "Ti", "Ti", "Ti", "Ti", "Ti", "Ti", "Ti", "Ti", "C", "C", "C", "C", "C", "C", "C", "C", "C", "C", "C", "Ti", "Ti", "Ti", "Ti", "Ti", "Ti", "Ti", "Ti", "Ti", "Ti", "Ti", "C", "C", "C", "C", "C", "C", "C", "C", "C", "C", "C"], "positions_A": [[-9.154, -15.675, 22.428], [-9.138, -13.862, 24.029], [-9.156, -13.818, 20.904], [-10.726, -12.931, 22.492], [-10.713, -11.088, 24.039], [-10.699, -11.118, 20.93], [-12.3, -10.195, 22.457], [-12.312, -8.346, 23.988], [-12.296, -8.398, 20.85], [-5.996, -15.688, 22.441], [-5.99, -13.866, 24.029], [-5.991, -13.856, 20.904], [-7.56, -12.928, 22.465], [-7.533, -11.089, 24.021], [-7.527, -11.102, 20.894], [-9.117, -10.186, 22.462], [-9.132, -8.344, 23.999], [-9.125, -8.37, 20.882], [-10.728, -7.452, 22.418], [-10.745, -5.629, 23.992], [-10.753, -5.625, 20.852], [-2.812, -15.677, 22.454], [-2.812, -13.86, 24.044], [-2.817, -13.83, 20.937], [-4.401, -12.939, 22.482], [-4.385, -11.092, 24.026], [-4.36, -11.138, 20.902], [-5.95, -10.181, 22.437], [-5.951, -8.343, 23.982], [-5.952, -8.351, 20.843], [-7.545, -7.442, 22.426], [-7.568, -5.624, 24.004], [-7.574, -5.596, 20.887], [-4.377, -7.437, 22.4], [-4.386, -5.624, 23.99], [-4.406, -5.577, 20.852], [1.154, -6.99, 17.75], [0.284, -9.982, 17.75], [-0.007, -0.003, 17.754], [-0.854, -2.998, 17.753], [-1.72, -5.984, 17.77], [-2.596, -8.972, 17.769], [-3.739, -2.005, 17.754], [-4.602, -5.006, 17.769], [-5.479, -7.995, 17.77], [-6.63, -0.994, 17.754], [-7.483, -3.998, 17.748], [-3.601, -6.984, 17.812], [-4.476, -9.963, 17.809], [-1.6, -10.969, 17.803], [-5.609, -2.999, 17.805], [-6.474, -5.997, 17.807], [2.149, -8.987, 17.805], [-8.496, -1.98, 17.805], [0.154, -4.981, 17.807], [-0.73, -7.972, 17.806], [-1.884, -1.005, 17.803], [-2.73, -4.004, 17.808], [-6.483, -5.989, 15.656], [2.161, -8.983, 15.656], [-4.466, -9.982, 15.656], [-8.5, -1.996, 15.656], [0.144, -4.991, 15.656], [-0.72, -7.985, 15.656], [-1.873, -0.998, 15.656], [-2.737, -3.993, 15.656], [-3.602, -6.987, 15.656], [-4.754, 0.0, 15.656], [-5.619, -2.994, 15.656], [-1.729, -5.989, 15.676], [-2.593, -8.983, 15.676], [0.288, -9.982, 15.676], [-3.746, -1.996, 15.676], [-4.61, -4.991, 15.676], [-5.475, -7.985, 15.676], [-6.627, -0.998, 15.676], [-7.492, -3.993, 15.676], [1.153, -6.987, 15.676], [0.0, 0.0, 15.676], [-0.864, -2.994, 15.676], [-4.61, -4.991, 13.501], [-5.475, -7.985, 13.501], [-2.593, -8.983, 13.501], [-6.627, -0.998, 13.501], [-7.492, -3.993, 13.501], [1.153, -6.987, 13.501], [0.0, 0.0, 13.501], [-0.864, -2.994, 13.501], [-1.729, -5.989, 13.501], [0.288, -9.982, 13.501], [-3.746, -1.996, 13.501], [0.144, -4.991, 13.503], [-0.72, -7.985, 13.503], [2.161, -8.983, 13.503], [-1.873, -0.998, 13.503], [-2.737, -3.993, 13.503], [-3.602, -6.987, 13.503], [-1.585, -10.98, 13.503], [-5.619, -2.994, 13.503], [-6.483, -5.989, 13.503], [-4.466, -9.982, 13.503], [-8.5, -1.996, 13.503], [-2.737, -3.993, 11.336], [-3.602, -6.987, 11.336], [-0.72, -7.985, 11.336], [-1.585, -10.98, 11.336], [-5.619, -2.994, 11.336], [-6.483, -5.989, 11.336], [-4.466, -9.982, 11.336], [-8.5, -1.996, 11.336], [0.144, -4.991, 11.336], [2.161, -8.983, 11.336], [-1.873, -0.998, 11.336], [-7.492, -3.993, 11.332], [1.153, -6.987, 11.332], [-5.475, -7.985, 11.332], [0.0, 0.0, 11.332], [-0.864, -2.994, 11.332], [-1.729, -5.989, 11.332], [0.288, -9.982, 11.332], [-3.746, -1.996, 11.332], [-4.61, -4.991, 11.332], [-2.593, -8.983, 11.332], [-6.627, -0.998, 11.332], [-0.864, -2.994, 9.186], [-1.729, -5.989, 9.186], [1.153, -6.987, 9.186], [0.288, -9.982, 9.186], [-3.746, -1.996, 9.186], [-4.61, -4.991, 9.186], [-2.593, -8.983, 9.186], [-6.627, -0.998, 9.186], [-7.492, -3.993, 9.186], [-5.475, -7.985, 9.186], [0.0, 0.0, 9.186], [-5.619, -2.994, 9.171], [-6.483, -5.989, 9.171], [-3.602, -6.987, 9.171], [-4.466, -9.982, 9.171], [-8.5, -1.996, 9.171], [0.144, -4.991, 9.171], [2.161, -8.983, 9.171], [-1.873, -0.998, 9.171], [-2.737, -3.993, 9.171], [-0.72, -7.985, 9.171], [-4.754, 0.0, 9.171], [-8.5, -1.996, 7.096], [0.144, -4.991, 7.096], [-6.483, -5.989, 7.096], [2.161, -8.983, 7.096], [-1.873, -0.998, 7.096], [-2.737, -3.993, 7.096], [-0.72, -7.985, 7.096], [-1.585, -10.98, 7.096], [-5.619, -2.994, 7.096], [-3.602, -6.987, 7.096], [-4.466, -9.982, 7.096], [-3.746, -1.996, 7.0], [-4.61, -4.991, 7.0], [-1.729, -5.989, 7.0], [-2.593, -8.983, 7.0], [-6.627, -0.998, 7.0], [-7.492, -3.993, 7.0], [-5.475, -7.985, 7.0], [3.17, -10.98, 7.0], [-0.864, -2.994, 7.0], [1.153, -6.987, 7.0], [0.288, -9.982, 7.0]]}, "structure_after_dft": {"cell_A": [[-9.509, 0.0, 0.0], [3.17, -10.98, 0.0], [0.0, 0.0, 31.044]], "symbols": ["W", "S", "S", "W", "S", "S", "W", "S", "S", "W", "S", "S", "W", "S", "S", "W", "S", "S", "W", "S", "S", "W", "S", "S", "W", "S", "S", "W", "S", "S", "W", "S", "S", "W", "S", "S", "Ti", "Ti", "Ti", "Ti", "Ti", "Ti", "Ti", "Ti", "Ti", "Ti", "Ti", "C", "C", "C", "C", "C", "C", "C", "C", "C", "C", "C", "Ti", "Ti", "Ti", "Ti", "Ti", "Ti", "Ti", "Ti", "Ti", "Ti", "Ti", "C", "C", "C", "C", "C", "C", "C", "C", "C", "C", "C", "Ti", "Ti", "Ti", "Ti", "Ti", "Ti", "Ti", "Ti", "Ti", "Ti", "Ti", "C", "C", "C", "C", "C", "C", "C", "C", "C", "C", "C", "Ti", "Ti", "Ti", "Ti", "Ti", "Ti", "Ti", "Ti", "Ti", "Ti", "Ti", "C", "C", "C", "C", "C", "C", "C", "C", "C", "C", "C", "Ti", "Ti", "Ti", "Ti", "Ti", "Ti", "Ti", "Ti", "Ti", "Ti", "Ti", "C", "C", "C", "C", "C", "C", "C", "C", "C", "C", "C", "Ti", "Ti", "Ti", "Ti", "Ti", "Ti", "Ti", "Ti", "Ti", "Ti", "Ti", "C", "C", "C", "C", "C", "C", "C", "C", "C", "C", "C"], "positions_A": [[-9.148, -15.671, 22.498], [-9.139, -13.857, 24.09], [-9.154, -13.82, 20.963], [-10.73, -12.931, 22.549], [-10.716, -11.092, 24.101], [-10.713, -11.115, 20.984], [-12.301, -10.196, 22.523], [-12.308, -8.348, 24.055], [-12.294, -8.388, 20.92], [-5.986, -15.685, 22.509], [-5.986, -13.864, 24.09], [-5.986, -13.85, 20.962], [-7.558, -12.928, 22.529], [-7.536, -11.09, 24.084], [-7.537, -11.102, 20.959], [-9.126, -10.187, 22.526], [-9.131, -8.346, 24.066], [-9.127, -8.37, 20.942], [-10.722, -7.451, 22.49], [-10.739, -5.626, 24.057], [-10.741, -5.619, 20.922], [-2.81, -15.674, 22.517], [-2.811, -13.859, 24.104], [-2.814, -13.835, 20.985], [-4.396, -12.94, 22.541], [-4.385, -11.097, 24.088], [-4.367, -11.13, 20.96], [-5.953, -10.183, 22.506], [-5.952, -8.343, 24.05], [-5.951, -8.352, 20.917], [-7.546, -7.44, 22.494], [-7.564, -5.622, 24.069], [-7.566, -5.599, 20.944], [-4.374, -7.436, 22.475], [-4.384, -5.619, 24.056], [-4.397, -5.582, 20.92], [1.152, -6.986, 17.698], [0.283, -9.977, 17.696], [-0.007, -0.002, 17.702], [-0.857, -2.995, 17.702], [-1.722, -5.982, 17.718], [-2.599, -8.97, 17.719], [-3.74, -2.002, 17.702], [-4.605, -5.003, 17.719], [-5.483, -7.992, 17.718], [-6.631, -0.992, 17.703], [-7.487, -3.996, 17.697], [-3.602, -6.988, 17.803], [-4.475, -9.975, 17.798], [-1.59, -10.976, 17.795], [-5.612, -2.998, 17.795], [-6.48, -5.994, 17.796], [2.151, -8.987, 17.794], [-8.496, -1.99, 17.792], [0.154, -4.986, 17.793], [-0.724, -7.979, 17.796], [-1.876, -1.005, 17.792], [-2.729, -4.001, 17.798], [-6.483, -5.989, 15.608], [2.161, -8.983, 15.608], [-4.466, -9.982, 15.608], [-8.5, -1.996, 15.608], [0.144, -4.991, 15.608], [-0.72, -7.985, 15.608], [-1.873, -0.998, 15.608], [-2.737, -3.993, 15.608], [-3.602, -6.987, 15.608], [-4.754, 0.0, 15.608], [-5.619, -2.994, 15.608], [-1.729, -5.989, 15.638], [-2.593, -8.983, 15.638], [0.288, -9.982, 15.638], [-3.746, -1.996, 15.638], [-4.61, -4.991, 15.638], [-5.475, -7.985, 15.638], [-6.627, -0.998, 15.638], [-7.492, -3.993, 15.638], [1.153, -6.987, 15.638], [0.0, 0.0, 15.638], [-0.864, -2.994, 15.638], [-4.61, -4.991, 13.471], [-5.475, -7.985, 13.471], [-2.593, -8.983, 13.471], [-6.627, -0.998, 13.471], [-7.492, -3.993, 13.471], [1.153, -6.987, 13.471], [0.0, 0.0, 13.471], [-0.864, -2.994, 13.471], [-1.729, -5.989, 13.471], [0.288, -9.982, 13.471], [-3.746, -1.996, 13.471], [0.144, -4.991, 13.483], [-0.72, -7.985, 13.483], [2.161, -8.983, 13.483], [-1.873, -0.998, 13.483], [-2.737, -3.993, 13.483], [-3.602, -6.987, 13.483], [-1.585, -10.98, 13.483], [-5.619, -2.994, 13.483], [-6.483, -5.989, 13.483], [-4.466, -9.982, 13.483], [-8.5, -1.996, 13.483], [-2.737, -3.993, 11.326], [-3.602, -6.987, 11.326], [-0.72, -7.985, 11.326], [-1.585, -10.98, 11.326], [-5.619, -2.994, 11.326], [-6.483, -5.989, 11.326], [-4.466, -9.982, 11.326], [-8.5, -1.996, 11.326], [0.144, -4.991, 11.326], [2.161, -8.983, 11.326], [-1.873, -0.998, 11.326], [-7.492, -3.993, 11.313], [1.153, -6.987, 11.313], [-5.475, -7.985, 11.313], [0.0, 0.0, 11.313], [-0.864, -2.994, 11.313], [-1.729, -5.989, 11.313], [0.288, -9.982, 11.313], [-3.746, -1.996, 11.313], [-4.61, -4.991, 11.313], [-2.593, -8.983, 11.313], [-6.627, -0.998, 11.313], [-0.864, -2.994, 9.189], [-1.729, -5.989, 9.189], [1.153, -6.987, 9.189], [0.288, -9.982, 9.189], [-3.746, -1.996, 9.189], [-4.61, -4.991, 9.189], [-2.593, -8.983, 9.189], [-6.627, -0.998, 9.189], [-7.492, -3.993, 9.189], [-5.475, -7.985, 9.189], [0.0, 0.0, 9.189], [-5.619, -2.994, 9.159], [-6.483, -5.989, 9.159], [-3.602, -6.987, 9.159], [-4.466, -9.982, 9.159], [-8.5, -1.996, 9.159], [0.144, -4.991, 9.159], [2.161, -8.983, 9.159], [-1.873, -0.998, 9.159], [-2.737, -3.993, 9.159], [-0.72, -7.985, 9.159], [-4.754, 0.0, 9.159], [-8.5, -1.996, 7.095], [0.144, -4.991, 7.095], [-6.483, -5.989, 7.095], [2.161, -8.983, 7.095], [-1.873, -0.998, 7.095], [-2.737, -3.993, 7.095], [-0.72, -7.985, 7.095], [-1.585, -10.98, 7.095], [-5.619, -2.994, 7.095], [-3.602, -6.987, 7.095], [-4.466, -9.982, 7.095], [-3.746, -1.996, 6.992], [-4.61, -4.991, 6.992], [-1.729, -5.989, 6.992], [-2.593, -8.983, 6.992], [-6.627, -0.998, 6.992], [-7.492, -3.993, 6.992], [-5.475, -7.985, 6.992], [3.17, -10.98, 6.992], [-0.864, -2.994, 6.992], [1.153, -6.987, 6.992], [0.288, -9.982, 6.992]]}}], "run_times": ["starting structure from the learned potential PET-MAD, 2 runs (146 to 168 atoms): 87 to 99 s each on 16 vCPUs (AMD EPYC).", "r²SCAN+rVV10 relaxation in our DFT code, 2 runs (146 to 168 atoms): 458 to 587 s each on 60 vCPUs (AMD EPYC).", "r²SCAN+rVV10 single point in our DFT code, 2 runs (146 to 168 atoms): 180 to 385 s each on 60 vCPUs (AMD EPYC).", "r²SCAN+rVV10 single points on the whole and its two parts in our DFT code, 2 runs (146 to 168 atoms): 139 to 166 s each on 60 vCPUs (AMD EPYC)."]}